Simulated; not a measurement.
{"formula": "Hf8Rh2O", "space_group": "C2/m", "property": "electric field gradients and quadrupole couplings", "method": {"name": "r²SCAN", "program": "dft", "known_error": "In our tests on 74 crystals, 83 quadrupole couplings of various elements lay typically 10% from the measured ones, and within 25% four times in five, though small ones can be far off."}, "notes": ["The gradients are for atoms at rest. Vzz is the tensor's principal value of largest size. A coupling is the size of eQVzz/h, for the isotope's tabulated quadrupole moment Q (Stone, IAEA, INDC(NDS)-0833, 2021). A site's number counts its element's sites in the structure's order.", "Spin–orbit coupling is left out, which can move the gradients at and beside Hf. In our tests it moved some heavy elements' by next to nothing, and Bi's in Bi₂Se₃ by over half."], "caution": "Some of these results are doubtful; see the notes after them.", "values": {"sites": {"Hf1": {"Vzz_1e21_V_per_m2": 11.1, "asymmetry": 0.5, "isotope": "177Hf", "quadrupole_coupling_size_MHz": 905, "highest_NQR_line_MHz": 189}, "Hf2": {"Vzz_1e21_V_per_m2": -11.2, "asymmetry": 0.96, "isotope": "177Hf", "quadrupole_coupling_size_MHz": 914, "highest_NQR_line_MHz": 176}, "Hf3": {"Vzz_1e21_V_per_m2": 12.2, "asymmetry": 0.35, "isotope": "177Hf", "quadrupole_coupling_size_MHz": 997, "highest_NQR_line_MHz": 211}, "Hf4": {"Vzz_1e21_V_per_m2": 2.83, "asymmetry": 0.28, "isotope": "177Hf", "quadrupole_coupling_size_MHz": 231, "highest_NQR_line_MHz": 49.1}, "Rh": {"Vzz_1e21_V_per_m2": -11.9, "asymmetry": 0.84}, "O": {"Vzz_1e21_V_per_m2": -1.03, "asymmetry": 0.08, "Vzz_axis": "at 46° to its shortest bond (to Hf)", "isotope": "17O", "quadrupole_coupling_size_MHz": 0.636, "highest_NQR_line_MHz": 0.191}}}, "structure": {"cell": {"a": 16.258, "b": 3.273, "c": 7.856, "beta": 98.63}, "sites": [["Hf", "4i", 0.0897, 0, 0.5382], ["Hf", "4i", 0.1455, 0, 0.0027], ["Hf", "4i", 0.2963, 0, 0.6578], ["Hf", "4i", 0.483, 0, 0.7942], ["Rh", "4i", 0.3149, 0, 0.2328], ["O", "2a", 0, 0, 0]], "relaxed_in": "r²SCAN", "starting_structure": "a calculated one from the Alexandria database"}, "ground_state": {"method": "r²SCAN", "program": "dft", "energy_above_hull_meV_per_atom": 51, "magnetic_order": "none"}, "notes_on_the_results": {"notes": ["By Löwdin's projections, O's p orbital along the axis of Vzz holds 1.65 electrons, and the two across it 1.64 each on average. These counts move charge from anions to cations, so they compare only between sites with like neighbours, and to about 0.03 electron. In our tests an imbalance of under 0.2 electron followed the gradient poorly.", "At Hf1, Hf2, Hf3, Hf4 and Rh, a coarser mesh of k-points may change the gradient by up to a quarter, or by 0.04 × 10²¹ V/m² where it is small.", "Where the asymmetry is near 1, Vzz's sign and axis say little."]}, "run_times": {"this_property": ["r²SCAN single point with electric field gradients, 2 runs (11 atoms): 36 s (450 k-points) and 67 s (960 k-points) on 16 vCPUs (Intel Xeon).", "r²SCAN single point (11 atoms, 450 k-points): 36 s on 16 vCPUs (Intel Xeon).", "Together these used 37 vCPU-minutes."]}}